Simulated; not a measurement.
{"formula": "Ti3MoZn2", "space_group": "Cmmm", "property": "orbital make-up of the electronic states", "method": {"name": "r²SCAN, with Löwdin's projections of the states", "program": "our DFT code", "known_error": "In our tests on 61 crystals, our DFT code and VASP agreed within 0.05 eV on a centre and 1 point on a share nine times in ten, but another choice of orbitals often changes a share by 10 to 60% of itself, and typically moves a centre by 0.1 eV, or by 0.3 for an early metal's d and 0.7 for a metal's p."}, "notes": ["Our DFT code projects the states on free atoms' orbitals, made orthogonal by Löwdin's method, and our own script averages over energy, so counts and shares are approximate.", "A shell's centre is the mean energy of the middle 80% of its filled states, over all its element's atoms, and its marks are the means around their 10% and 90% points. Its count includes its share of the bonds, so a formally empty shell has one too.", "In our tests against measurement (in arXiv:1505.05245 and arXiv:2007.11150), r²SCAN put the d states of Zn and Cd 1.6 to 3.2 eV too high.", "Energies are from the Fermi level, and states are counted down to −17 eV. A shell may have gaps between its marks, so its centre is a mean and needn't be a level. Weight in a distant band can pull a mark far out, and the centre too.", "Densities of states are of both spins, and are converged to about 5%, except beside narrow peaks and in dips. Those at the Fermi level are averaged over about 0.1 eV, so beside a steep edge they take in its tail.", "The rest of the states lies in shells that aren't named, such as most elements' outer s, or in no orbital, as between the atoms. Most metals' empty p shells aren't projected on, so their neighbours' counts and shares take in part of that weight."], "caution": "The crystal's structure or ground state is in some doubt; see the notes after the results.", "structure": {"cell": {"a": 4.465, "b": 13.435, "c": 6.203}, "sites": [["Ti", "4k", 0, 0, 0.2465], ["Ti", "8n", 0, 0.3306, 0.2407], ["Mo", "4i", 0, 0.1622, 0], ["Zn", "2b", 0.5, 0, 0], ["Zn", "2c", 0.5, 0, 0.5], ["Zn", "4j", 0, 0.1661, 0.5]], "relaxed_in": "r²SCAN", "starting_structure": "a guess, made by putting other elements into another crystal's structure, and relaxing or resizing it with learned potentials"}, "values": {"filled_shells": {"Ti 3d": {"electrons_per_atom": 3.0, "centre_eV": -1.45, "lower_mark_eV": -3.8, "upper_mark_eV": -0.2}, "Mo 4d": {"electrons_per_atom": 5.7, "centre_eV": -1.78, "lower_mark_eV": -3.3, "upper_mark_eV": -0.8}, "Zn 3d": {"electrons_per_atom": 9.9, "centre_eV": -7.12, "lower_mark_eV": -7.3, "upper_mark_eV": -6.9}}, "states_at_the_fermi_level_per_eV_per_atom": 0.96, "mean_states_per_eV_per_atom_in_ranges_from_the_fermi_level": {"−1.5 to 0 eV": 1.07, "−0.3 to 0 eV": 0.87, "0 to 0.3 eV": 0.83, "0 to 1.5 eV": 0.8}, "shares_at_the_fermi_level_percent": {"Ti 3d": 76, "Mo 4d": 6, "Zn 3d": 1, "the rest": 17}, "states_at_the_fermi_level_per_eV_per_atom_of_its_element": {"Ti 3d": 1.47, "Mo 4d": 0.35, "Zn 3d": 0.029}}, "ground_state": {"method": "r²SCAN", "program": "our DFT code", "energy_above_hull_meV_per_atom": 2, "magnetic_order": "none"}, "notes_on_the_results": {"notes": ["Within 1.5 eV of the Fermi level the density of states, per eV and atom and averaged over about 0.1 eV, is highest (1.54) at the upper end of that range. Within 1.5 eV of the Fermi level it is lowest (0.29) at +0.50 eV.", "The remaining notes are on the crystal's structure and ground state.", "Learned potentials relaxed some other structures of this formula and put them higher, and DFT didn't calculate them, so one may still be lower."]}, "run_times": {"this_property": ["Our DFT code, r²SCAN single point with density of states (12 atoms, 486 k-points, 2,816-point k-mesh for the density of states): 43 s on 16 vCPUs (AMD EPYC)."]}}